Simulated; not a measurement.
{"material": "amorphous B₄₉Si₄₀P₁₁ oxide", "family": "silicate glasses and oxynitrides", "design": {"base": "B", "second": "P", "second_percent": 11, "third": "Si", "third_percent": 40, "fourth": null, "fourth_percent": 0, "nitrogen": 0}, "nominal_atomic_percent": {"B": 17.44, "O": 64.41, "P": 3.91, "Si": 14.23}, "method": "One cell of this glass, which learned potentials quenched from the melt and DFT then relaxed. One cell's values scatter about the glass's. Springs kept the hot anions from pairing. So fast a quench leaves more disorder than a real glass has, and the composition may really crystallise or unmix. VASP then calculated the cells in r²SCAN+rVV10 at one k-point, without spin. A learned potential proposes how the ions follow a strain or a field, and directions in which it slides are pinned. That can leave one cell's modulus a fifth too high. The moduli are Voigt's averages, an upper bound. Neighbours are counted within 1.32 times the cation's usual distance to its three nearest anions, and their means are over the cations. The mean bond length averages each kind of bond's median. The formation energy is from the elements' crystals and molecules, with no correction. The electrons' responses are plain r²SCAN's. The spectrum is of independent electrons on a finer mesh, with the empty bands raised by HSE06's shift. Tauc's line is fitted where α is 30,000 to 200,000 per cm, and no gap is given where it ends well below the cells' lowest transitions. The index is at 633 nm, from ε∞ in a finite field, with that spectrum's dispersion.", "check_against_measurements": {"summary": "Against measurements on dense films and bulk glasses of oxides and oxynitrides, this method's mean error, and its root-mean-square error in a change, were: density 1% low and 5% (45 cases); Young's modulus 18% low and 21% (29 cases); index 1% high and 3% (34 cases); dielectric constant κ 3% low and 37% (76 cases); Tauc gap 13% low and 23% (31 cases, and 1 with no value). Over amorphous materials of all sorts, they were 1% high and 2% for 50 bond lengths, and 1% high and 13% for 53 coordination numbers. No formation energy or thermal conductivity was compared.", "properties": {"density": {"bar": "met", "least_change_taken_as_resolved": "12%"}, "Young's modulus": {"bar": "missed, with an error in a change of 21% (23% among films), against a bar of 11% and 64% for predicting no change", "least_change_taken_as_resolved": "26%"}, "refractive index": {"bar": "missed, with an error in a change of 4.1% among films, against a bar of 3.5% and 19% for predicting no change", "least_change_taken_as_resolved": "7%"}, "dielectric constant κ": {"bar": "missed, with an error in a change of 37% (45% among films), against a bar of 15% and 90% for predicting no change", "least_change_taken_as_resolved": "57%"}, "Tauc gap": {"bar": "missed, with an error in a change of 23%, against a bar of 9% and 39% for predicting no change", "least_change_taken_as_resolved": "26%"}, "mean bond length": {"bar": "missed, with an error in a change of 2.7% among films, against a bar of 2% and 22% for predicting no change", "least_change_taken_as_resolved": "4%"}, "mean coordination number": {"bar": "missed, with an error in a change of 13% (15% among films), against a bar of 10% and 69% for predicting no change", "least_change_taken_as_resolved": "17%"}}}, "atoms_in_the_cell": {"B": 18, "O": 65, "P": 4, "Si": 14}, "density_g_per_cm3": 2.102, "youngs_modulus_gpa": 40.292, "mean_coordination": 3.528, "mean_bond_length_angstrom": 1.502, "formation_energy_ev_per_atom": -2.674, "static_dielectric_constant": 3.823, "refractive_index": 1.472, "tauc_gap_ev": 7.736, "bulk_modulus_gpa": 23.971, "shear_modulus_gpa": 16.515, "electronic_dielectric_constant": 2.143, "hse06_gap_between_levels_at_gamma_ev": 6.783, "failures": [], "structure_from_the_learned_potential": {"cubic_cell_side_angstrom": 11.134, "positions_angstrom": {"B": [[7.238, 0.201, 2.236], [6.943, 2.718, 2.171], [2.437, 2.677, 8.258], [9.798, 2.82, 0.049], [4.421, 0.18, 0.257], [0.6, 6.757, 5.753], [10.611, 10.511, 0.081], [3.83, 10.75, 2.654], [6.006, 9.958, 5.833], [2.524, 7.893, 0.926], [1.442, 9.011, 5.835], [0.757, 2.381, 6.472], [6.855, 7.93, 10.019], [11.001, 4.388, 5.165], [4.956, 8.71, 3.83], [0.709, 8.44, 10.564], [9.136, 5.175, 8.189], [0.879, 2.936, 10.187]], "O": [[0.741, 10.06, 6.308], [6.104, 2.894, 6.677], [3.29, 5.412, 3.571], [5.59, 8.101, 9.57], [0.559, 3.696, 6.117], [3.549, 8.189, 0.078], [1.245, 8.163, 0.674], [2.9, 2.989, 4.407], [6.939, 10.944, 5.757], [4.931, 1.478, 0.125], [4.778, 7.348, 3.682], [1.611, 3.353, 9.117], [8.424, 1.716, 4.695], [3.508, 4.921, 6.17], [9.54, 10.579, 5.23], [8.461, 2.969, 10.9], [7.623, 8.426, 6.873], [10.082, 0.502, 10.358], [0.827, 7.42, 9.631], [3.787, 2.598, 8.487], [7.094, 10.8, 1.003], [0.094, 5.729, 5.007], [4.311, 9.532, 2.95], [5.132, 9.873, 6.882], [10.254, 2.357, 1.259], [3.489, 0.567, 3.576], [4.569, 5.115, 8.602], [0.128, 9.591, 10.277], [9.522, 9.789, 0.749], [7.77, 7.284, 9.195], [5.353, 4.009, 4.511], [0.365, 11.086, 1.073], [2.797, 9.016, 6.008], [8.039, 10.195, 9.704], [6.055, 3.394, 1.319], [8.575, 6.065, 7.254], [9.858, 10.877, 7.811], [7.259, 8.335, 0.124], [6.265, 3.2, 9.476], [6.627, 1.43, 2.462], [5.818, 9.117, 4.756], [10.288, 5.537, 8.803], [4.197, 3.777, 10.839], [1.9, 2.064, 7.171], [3.371, 9.059, 8.654], [1.456, 2.191, 0.048], [4.372, 7.283, 7.056], [7.964, 3.406, 2.718], [9.866, 8.005, 8.04], [0.837, 6.652, 7.112], [6.048, 5.431, 6.42], [8.193, 1.489, 8.743], [1.328, 1.837, 2.639], [7.744, 4.2, 5.171], [10.689, 3.267, 10.23], [8.481, 4.035, 8.401], [0.85, 7.957, 5.161], [11.018, 1.414, 6.114], [4.681, 10.461, 10.402], [3.723, 2.753, 1.961], [10.123, 3.779, 4.296], [7.857, 10.695, 3.248], [4.86, 5.863, 1.604], [3.634, 11.05, 1.328], [2.782, 7.286, 2.145]], "P": [[4.713, 2.85, 0.803], [8.375, 7.554, 7.757], [6.336, 4.026, 5.783], [4.012, 6.457, 2.626]], "Si": [[11.063, 6.921, 8.417], [10.574, 11.0, 6.39], [0.534, 1.518, 1.247], [4.587, 5.727, 7.108], [3.746, 4.331, 4.686], [8.052, 9.762, 0.157], [7.852, 2.917, 9.373], [9.074, 0.188, 9.139], [4.271, 8.938, 9.996], [3.923, 8.83, 7.145], [4.75, 3.646, 9.246], [2.825, 1.989, 3.148], [8.629, 3.213, 4.195], [8.162, 0.118, 4.748]]}}, "structure_relaxed_by_dft": {"cubic_cell_side_angstrom": 11.143, "positions_angstrom": {"B": [[7.243, 0.202, 2.227], [6.945, 2.735, 2.164], [2.433, 2.685, 8.273], [9.791, 2.817, 0.066], [4.437, 0.187, 0.256], [0.632, 6.757, 5.728], [10.628, 10.514, 0.069], [3.85, 10.762, 2.663], [6.032, 9.958, 5.866], [2.518, 7.893, 0.936], [1.471, 9.015, 5.827], [0.769, 2.368, 6.466], [6.849, 7.932, 10.015], [11.021, 4.384, 5.156], [4.962, 8.718, 3.856], [0.706, 8.432, 10.569], [9.134, 5.176, 8.197], [0.864, 2.943, 10.201]], "O": [[0.718, 10.024, 6.309], [6.125, 2.92, 6.723], [3.32, 5.396, 3.554], [5.575, 8.098, 9.594], [0.566, 3.686, 6.109], [3.538, 8.235, 0.1], [1.233, 8.135, 0.669], [2.893, 2.993, 4.415], [6.959, 10.951, 5.773], [4.935, 1.492, 0.127], [4.748, 7.357, 3.721], [1.595, 3.355, 9.128], [8.416, 1.725, 4.691], [3.506, 4.939, 6.171], [9.55, 10.591, 5.217], [8.45, 2.948, 10.921], [7.646, 8.425, 6.842], [10.095, 0.496, 10.354], [0.821, 7.42, 9.624], [3.784, 2.622, 8.504], [7.099, 10.794, 0.998], [0.125, 5.722, 4.991], [4.34, 9.548, 2.966], [5.171, 9.871, 6.927], [10.248, 2.329, 1.269], [3.499, 0.574, 3.581], [4.575, 5.132, 8.611], [0.134, 9.591, 10.28], [9.53, 9.799, 0.738], [7.751, 7.299, 9.165], [5.355, 3.985, 4.541], [0.375, 11.086, 1.066], [2.824, 9.076, 6.024], [8.054, 10.2, 9.701], [6.038, 3.412, 1.332], [8.569, 6.066, 7.257], [9.865, 10.892, 7.803], [7.278, 8.336, 0.102], [6.26, 3.207, 9.505], [6.64, 1.438, 2.427], [5.815, 9.122, 4.791], [10.299, 5.538, 8.791], [4.184, 3.784, 10.857], [1.901, 2.065, 7.185], [3.364, 9.072, 8.673], [1.443, 2.189, 0.049], [4.366, 7.301, 7.068], [7.962, 3.422, 2.722], [9.861, 8.0, 8.04], [0.83, 6.675, 7.097], [6.042, 5.442, 6.419], [8.196, 1.494, 8.752], [1.33, 1.831, 2.639], [7.744, 4.201, 5.187], [10.682, 3.276, 10.258], [8.473, 4.043, 8.43], [0.937, 7.942, 5.133], [11.05, 1.392, 6.098], [4.697, 10.474, 10.411], [3.722, 2.755, 1.964], [10.122, 3.783, 4.304], [7.843, 10.713, 3.256], [4.889, 5.915, 1.613], [3.663, 11.069, 1.337], [2.786, 7.279, 2.153]], "P": [[4.708, 2.859, 0.806], [8.376, 7.555, 7.742], [6.341, 4.031, 5.804], [4.025, 6.471, 2.64]], "Si": [[11.071, 6.923, 8.406], [10.587, 10.996, 6.383], [0.532, 1.511, 1.251], [4.583, 5.745, 7.115], [3.749, 4.328, 4.694], [8.059, 9.766, 0.145], [7.844, 2.916, 9.39], [9.083, 0.191, 9.132], [4.266, 8.954, 10.014], [3.935, 8.855, 7.167], [4.751, 3.664, 9.263], [2.825, 1.994, 3.155], [8.629, 3.227, 4.198], [8.17, 0.125, 4.754]]}}, "run_times": ["melt and quench on the learned potential PET-MAD-S 1.6 (with VASP's single points, to correct its pressure), 6 runs (101 to 104 atoms): 6,921 to 10,948 s each on 4 vCPUs (AMD EPYC).", "r²SCAN+rVV10 relaxation in VASP, 6 runs (101 to 104 atoms): 404 to 704 s each on 16 vCPUs (AMD EPYC).", "r²SCAN response to a field in VASP, 4 runs (101 to 104 atoms): 1,361 to 1,785 s each on 16 vCPUs (AMD EPYC, Intel Xeon).", "r²SCAN+rVV10 force constants in VASP, 4 runs (101 to 104 atoms): 490 to 831 s each on 16 vCPUs (AMD EPYC, Intel Xeon).", "r²SCAN+rVV10 elastic constants in VASP, 5 runs (101 to 104 atoms): 753 to 1,568 s each on 16 vCPUs (AMD EPYC).", "HSE06 levels in VASP, 4 runs (101 to 104 atoms): 156 to 201 s each on 16 vCPUs (AMD EPYC).", "r²SCAN optical spectrum in VASP, 4 runs (101 to 104 atoms): 539 to 689 s each on 16 vCPUs (AMD EPYC).", "r²SCAN response to a field in VASP (again, by damped steps, as the Born charges had missed their sum rule), 3 runs (101 to 104 atoms): 947 to 2,045 s each on 16 vCPUs (AMD EPYC, Intel Xeon).", "r²SCAN+rVV10 elastic constants in VASP, with no result: 1,123 s on 16 vCPUs (AMD EPYC)."]}